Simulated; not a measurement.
{"subject": "Segregation of Cl in place of Sc to the Σ3 (112)[1-10] symmetric tilt boundary of Al3Sc (L12)", "series": ["Guests in place of Sc at the Σ3 (112)[1-10] symmetric tilt boundary of Al3Sc (L12), in which the guest changes", "Cl in place of Sc at the grain boundaries of Al3Sc (L12), in which the boundary changes"], "method": "Plane-wave PAW r²SCAN, at a cutoff of 360 eV, with no spin–orbit coupling, zero-point energy or entropy. The periodic cell has 240 sites and one guest for every 1.64 nm² of the boundary, 13.6 Å from its images. Its size is fixed, and its second boundary, whose atoms are held, is 12.8 Å away. The learned potential PET-MAD proposed forms at the boundary from 45 starts. r²SCAN relaxed 6 of those forms, mostly the likeliest to be lowest. The perfect crystal, in a cell of 108 sites, was searched likewise. Throughout, the perfect crystal included, the guest replaces one Sc atom. It may prefer another sort of site, which isn't compared here. A guest beside a vacancy wasn't tried, and a large one may lie lower there. Relaxations ran to 0.015 eV/Å, looser than the program's default, on 2 k-points with a Gaussian smearing of 0.25 eV. Each energy is a single point on 15 k-points, at a smearing of 0.15 eV, with a search for lower electronic states, extrapolated to no smearing. In those the program solves a few k-points and interpolates to the rest, which isn't its default, and the search's trials take a coarser mesh. The other cells' meshes are about as dense. The other methods are such single points on r²SCAN's lowest structures, scaled to their own volume of Al3Sc: PBEsol (390 eV, lengths × 0.9961) and RPBE (390 eV, lengths × 1.0128). Neighbours are an element's atoms up to 1.25 times as far as its nearest. A Bader charge is left out where the program warned that the basins are ill-defined. A segregation energy is a form's energy less that of the guest's lowest form in the perfect crystal, so a negative one means that the boundary binds it. Whether the guest would dissolve or precipitate isn't tested.", "known_errors": "In our tests on 6 cases in conducting compounds, twice the area moved the lowest segregation energy by 0.03 eV on average (3% of the mean size, and at most 0.05 eV), and the change in the work of separation by 0.02 eV on average (2% of the mean size, and at most 0.03 eV). Harder searches on other potentials found a form over 0.05 eV lower, in the bulk or at the boundary, in 1 of 20 random cases, and on the faces in 1 of 20. The wider cells were of NiAl, RuAl and TiN, the searches were in those, ZrN and TaN, and neither had a silicide or an antisite.", "lab_check": "Too few measurements could be compared to pass or fail our segregation energies in conducting compounds. Against the only one, a loosely measured free energy in NiAl, r²SCAN bound the guest too strongly, by 438% of the measured size.", "clean_boundary": {"method": "r²SCAN", "crystal": "L12", "sigma": 3, "disorientation_deg": 60.0, "energy_J_m2": 0.94, "excess_volume_A": 0.29, "roomiest_hole_radius_A": 2.17, "roomiest_hole_radius_in_the_bulk_A": 2.04, "repeat_in_coincidence_cells": 2, "found_by": "A search of 9,263 trials on interatomic potentials, ranked by the learned PET-MAD, varied the grains' slide, the boundary's number of atoms and its repeat, at the crystal's composition. r²SCAN relaxed the lowest candidates, and this is the lowest of those that ended soundly, or the simplest that ties with it. Another form lies within 3% of its energy."}, "in_the_perfect_crystal": [{"form": "in place of Sc", "r²SCAN": {"site_without_the_guest": {"neighbours": "12 Al at a mean 2.89 Å", "Voronoi_volume_A3": 17.1}, "guest_to_neighbours_A": {"Al": [2.85, 2.85, 2.85, 2.85, 2.86, 2.86, 2.86, 2.86, 2.86, 2.86, 2.86, 2.86]}, "guest_Voronoi_volume_A3": 16.5, "largest_move_of_the_host_A": 0.04, "guest_Bader_charge_e": -1.07}}], "at_the_boundary": [{"form": "in place of Sc, 0.7 Å from the plane (the roomiest site)", "such_places_per_nm2": 1.22, "r²SCAN": {"site_without_the_guest": {"neighbours": "11 Al at a mean 3.10 Å and 3 Sc at a mean 3.22 Å", "Voronoi_volume_A3": 19.8}, "guest_off_that_site_A": 0.8, "guest_to_neighbours_A": {"Al": [2.63, 2.63, 3.26, 3.26], "Sc": [2.69, 2.81, 2.83]}, "guest_Voronoi_volume_A3": 19.8, "largest_move_of_the_host_A": 0.2, "guest_Bader_charge_e": -0.99, "segregation_energy_eV": -2.0}}, {"form": "in place of Sc, 0.3 Å from the plane", "such_places_per_nm2": 2.44, "r²SCAN": {"site_without_the_guest": {"neighbours": "11 Al at a mean 3.00 Å and 1 Sc at a mean 3.05 Å", "Voronoi_volume_A3": 19.2}, "guest_off_that_site_A": 1.19, "guest_to_neighbours_A": {"Sc": [2.56, 2.81], "Al": [2.82, 2.85, 2.89, 2.93, 3.02, 3.03, 3.34, 3.51]}, "guest_Voronoi_volume_A3": 20.1, "largest_move_of_the_host_A": 0.4, "guest_Bader_charge_e": -0.93, "segregation_energy_eV": -1.72}}, {"form": "off its site, 1.2 Å from the plane, with one Sc site (the tightest) left empty 1.6 Å away", "such_places_per_nm2": 2.44, "r²SCAN": {"site_without_the_guest": {"neighbours": "11 Al at a mean 2.84 Å", "Voronoi_volume_A3": 16.8}, "guest_off_that_site_A": 1.6, "guest_to_neighbours_A": {"Al": [2.3, 2.47, 2.54, 2.81], "Sc": [2.55]}, "guest_Voronoi_volume_A3": 18.6, "largest_move_of_the_host_A": 0.54, "guest_Bader_charge_e": -1.17, "segregation_energy_eV": -0.87}}, {"form": "in place of Sc, 1.8 Å from the plane", "such_places_per_nm2": 1.22, "r²SCAN": {"site_without_the_guest": {"neighbours": "11 Al at a mean 2.86 Å and 6 Sc at a mean 4.03 Å", "Voronoi_volume_A3": 17.3}, "guest_off_that_site_A": 1.09, "guest_to_neighbours_A": {"Al": [2.3, 2.31], "Sc": [2.53]}, "guest_Voronoi_volume_A3": 18.2, "largest_move_of_the_host_A": 0.36, "guest_Bader_charge_e": -1.13, "segregation_energy_eV": -0.54}}, {"form": "in place of Sc, 2.2 Å from the plane", "such_places_per_nm2": 1.22, "r²SCAN": {"site_without_the_guest": {"neighbours": "12 Al at a mean 2.89 Å", "Voronoi_volume_A3": 17.1}, "guest_off_that_site_A": 1.29, "guest_to_neighbours_A": {"Al": [2.36, 2.36, 2.55, 2.77, 2.78]}, "guest_Voronoi_volume_A3": 18.3, "largest_move_of_the_host_A": 0.46, "guest_Bader_charge_e": -1.18, "segregation_energy_eV": -0.41}}, {"form": "off its site, 1.9 Å from the plane, with one Sc site left empty 1.5 Å away", "such_places_per_nm2": 1.22, "r²SCAN": {"site_without_the_guest": {"neighbours": "12 Al at a mean 2.91 Å", "Voronoi_volume_A3": 17.4}, "guest_off_that_site_A": 1.54, "guest_to_neighbours_A": {"Al": [2.4, 2.4, 2.7, 2.71, 2.84], "Sc": [2.69]}, "guest_Voronoi_volume_A3": 18.8, "largest_move_of_the_host_A": 0.54, "guest_Bader_charge_e": -1.16, "segregation_energy_eV": -0.17}}], "lowest_form": {"segregation_energy_eV": {"r²SCAN": -2.0, "PBEsol": -1.6, "RPBE": -1.53}, "agreement": "The methods agree on the sign. In r²SCAN, PBEsol and RPBE the boundary binds the guest. They span 0.47 eV, or 24% of the largest."}, "cohesion": {"method": "The cell is parted at the weakest cut that was found for the clean boundary (others may be as weak) by 13 Å of vacuum, with a dipole correction, and relaxed. The change in the work of separation is the guest's energy on the faces less that in its lowest form at the boundary (Rice and Wang's measure), so a positive one strengthens it and a negative one embrittles it. This is ideal brittle parting, with no plasticity, and it matters only as far as the guest gathers there. r²SCAN relaxed 4 of the potential's forms on the faces.", "lab_check": "Too few measurements could be compared to pass or fail our changes to cohesion in conducting compounds. r²SCAN had the right sign for 0 of 2 guests that mechanical tests find to strengthen NiAl's boundaries, or for 2 of 2 with the guest left where the cut finds it. No other compound was checked.", "doubts": ["Some of these results are doubtful; see the notes after them."], "with_the_guest_in_its_lowest_form_on_or_just_under_either_face": {"form": "0.6 Å beyond the outermost plane of a face that ends in Al, with one Sc site left empty 2.4 Å away", "r²SCAN": {"site_without_the_guest": {"neighbours": "8 Al at a mean 3.11 Å and 3 Sc at a mean 3.15 Å"}, "guest_off_that_site_A": 2.39, "guest_to_neighbours_A": {"Al": [2.34], "Sc": [2.52]}, "largest_move_of_the_host_A": 0.34, "change_in_work_function_eV": 0.09, "segregation_energy_eV": -4.72}, "change_in_work_of_separation_eV_per_guest": {"r²SCAN": -2.73, "PBEsol": -2.36, "RPBE": -2.58}, "at_this_coverage": {"r²SCAN": {"J_m2": -0.27, "percent_of_the_clean_work": -11.1}}, "agreement": "The methods agree on the sign. In r²SCAN, PBEsol and RPBE it lowers the work of separation of the boundary. They span 0.37 eV, or 14% of the largest."}, "with_the_guest_left_where_that_cut_finds_it": "the same form", "notes_on_the_results": {"doubts": ["In r²SCAN, on the faces, the cell without the guest is magnetic, which may be an artefact."]}}, "structure": {"about": "The lowest form at the boundary, relaxed in r²SCAN, in Å, from the guest outwards. The boundary is normal to z.", "cell": [[11.559, 7.078, 0.0], [-11.559, 7.078, 0.0], [0.0, 0.0, 25.61]], "atoms": "Cl 0.00 0.00 0.00; Al 1.54 -2.09 -0.41; Al -1.54 -2.09 -0.41; Sc 0.00 -1.80 2.00; Sc 2.76 0.54 0.15; Sc -2.77 0.55 0.15; Al 1.47 0.55 2.86; Al -1.48 0.55 2.86; Al 0.00 -2.05 -2.66; Al 1.42 2.89 1.14; Al -1.42 2.89 1.14; Al 1.51 2.67 -1.60; Al -1.52 2.67 -1.60; Al 1.45 0.31 -3.16; Al -1.46 0.31 -3.16; Al 2.87 -1.78 1.99; Al -2.88 -1.78 1.99; Sc 2.88 -2.12 -2.75; Sc -2.89 -2.12 -2.75; Al 0.00 2.88 3.64; Al 1.36 -4.31 1.08; Al -1.37 -4.30 1.08; Al 4.37 -1.78 -0.42; Al -4.38 -1.79 -0.42; Sc 0.00 2.61 -4.15; Al 1.57 -4.46 -1.69; Al -1.58 -4.47 -1.69; Al 1.43 -1.85 4.50; Al -1.44 -1.85 4.49; Al 4.32 0.58 2.75; Al -4.33 0.58 2.74; Al 4.30 2.62 -1.62; Al -4.31 2.62 -1.62; Al -4.33 0.29 -3.08; Al 4.33 0.29 -3.09; Sc 0.00 0.52 5.30; Al 4.35 2.89 1.14; Al -4.36 2.89 1.14; Al 1.49 5.14 -0.33; Al -1.50 5.14 -0.33; Sc 2.89 2.90 3.66; Sc -2.90 2.90 3.66; Al 0.00 -4.21 3.59; Sc 0.00 5.24 2.05; Al 0.00 5.03 -2.59; Al 2.88 2.58 -4.15; Al -2.89 2.58 -4.15; Al 1.43 -2.13 -5.11; Al -1.44 -2.13 -5.11; Al 5.70 0.66 0.10; Al -5.71 0.66 0.10; Al 0.00 0.25 -5.81; Al 2.88 0.51 5.28; Al -2.89 0.51 5.27; Sc 0.00 -4.49 -4.17; Al 4.38 -4.15 1.09; Al -4.39 -4.15 1.10; Sc 2.88 -4.19 3.60; Sc -2.88 -4.19 3.60; Al 2.91 5.27 2.00; Al -2.91 5.27 2.00; Sc 5.76 -1.78 2.02; Sc -5.77 -1.78 2.02; Sc 2.89 4.99 -2.70; Sc -2.90 4.99 -2.71; Sc 2.89 0.24 -5.80; Al 4.32 -1.83 4.49; Sc -2.90 0.24 -5.80; Al -4.33 -1.83 4.48; Sc 0.00 -6.59 -0.64; Al 5.77 -2.11 -2.67; Al -5.78 -2.11 -2.67; Al 2.91 -4.50 -4.20; Al -2.91 -4.50 -4.20; Al 1.43 2.89 6.16; Al -1.44 2.89 6.16; Al 4.33 -2.15 -5.10; Al -4.34 -2.15 -5.10; Al 1.44 5.23 4.50; Al -1.45 5.23 4.50; Al 1.43 4.95 -5.07; Al -1.44 4.95 -5.07; Al -0.01 -1.86 7.02; Al 1.44 2.60 -6.68; Al -1.44 2.60 -6.68; Al 5.78 2.89 3.61; Al 7.15 -1.89 -0.40; Al -5.79 2.89 3.61; Al -7.16 -1.89 -0.40; Al 1.44 -4.20 6.13; Al -1.45 -4.20 6.12; Sc 5.76 2.58 -4.20; Sc -5.77 2.58 -4.20; Al 7.20 0.58 2.73; Al -7.21 0.58 2.73; Al 7.19 0.31 -3.06; Al 7.18 2.64 -1.63; Sc 2.89 -1.85 7.04; Al -7.20 0.30 -3.06; Sc -2.90 -1.85 7.03; Al -7.19 2.64 -1.63; Sc 5.78 0.53 5.26; Sc -5.79 0.53 5.26; Sc 0.00 -2.10 -7.59; Al 1.43 0.52 7.75; Al -1.44 0.52 7.75; Al 4.33 2.90 6.13; Al -4.34 2.90 6.13; Al 1.44 -4.48 -6.70; Al -1.45 -4.48 -6.70; Al 5.77 0.23 -5.80; Al -5.78 0.23 -5.80; Al 2.88 -2.11 -7.57; Al -2.89 -2.11 -7.58; Al 4.32 2.59 -6.69; Al -4.33 2.59 -6.69; Sc 0.00 -6.56 5.23; Al 1.44 0.27 -8.33; Al -1.45 0.27 -8.33; Al 4.32 -4.19 6.12; Al -4.33 -4.19 6.12; Sc 8.57 0.54 0.12; Sc -8.57 0.54 0.12; Al 7.21 -1.83 4.49; Al -7.22 -1.83 4.49; Al 0.00 5.23 7.02; Al 4.33 0.54 7.74; Al -4.34 0.54 7.74; Al 0.00 -6.83 -5.82; Sc 0.00 4.98 -7.57; Al 7.23 -2.15 -5.08; Al -7.23 -2.15 -5.08; Sc -0.01 2.85 8.68; Sc 2.89 5.23 7.03; Sc -2.90 5.23 7.03; Al 5.77 -1.83 7.01; Al -5.78 -1.83 7.02; Al 4.33 0.26 -8.33; Al -4.34 0.26 -8.33; Al 2.88 4.97 -7.57; Al -2.88 4.97 -7.57; Al 0.00 2.63 -9.20; Al 2.90 2.88 8.65; Al -2.91 2.88 8.65; Sc -0.01 -4.23 8.66; Sc 5.78 -2.12 -7.56; Sc -5.79 -2.12 -7.56; Al 1.49 -1.95 9.64; Al -1.50 -1.95 9.64; Sc 2.88 2.61 -9.19; Sc -2.89 2.62 -9.19; Al 2.90 -4.20 8.65; Al -2.91 -4.20 8.65; Al 8.67 0.52 5.24; Al -8.68 0.52 5.24; Al 7.22 2.59 -6.70; Al -7.23 2.59 -6.70; Al -0.01 0.40 10.20; Al 0.00 -4.45 -9.21; Sc 8.66 0.24 -5.80; Sc -8.67 0.24 -5.80; Al 1.42 -2.12 -10.14; Al -1.43 -2.13 -10.14; Al 10.12 0.54 2.67; Al -10.13 0.54 2.67; Sc 2.88 0.47 10.11; Sc -2.89 0.47 10.11; Al 10.07 0.31 -3.20; Al -10.07 0.31 -3.20; Al 7.23 0.54 7.73; Al -7.24 0.54 7.73; Sc 2.88 -4.47 -9.20; Sc -2.89 -4.47 -9.20; Sc 5.78 2.89 8.60; Sc -5.79 2.88 8.60; Sc 0.00 0.27 -10.77; Al 4.35 -1.92 9.75; Al -4.37 -1.91 9.75; Al 1.49 5.13 9.64; Al 7.22 0.26 -8.33; Al -1.50 5.13 9.64; Al -7.23 0.26 -8.33; Al 5.77 2.61 -9.20; Al -5.78 2.61 -9.20; Al 4.33 -2.15 -10.08; Al -4.34 -2.14 -10.08; Al 2.90 0.23 -10.81; Al -2.91 0.23 -10.81; Al 1.42 4.95 -10.14; Al -1.43 4.95 -10.14; Al 1.56 2.79 11.17; Al -1.57 2.79 11.17; Al 5.77 0.50 10.15; Al -5.78 0.50 10.15; Al 1.56 -4.29 11.17; Al -1.57 -4.29 11.17; Al 1.38 2.69 -11.72; Al -1.39 2.69 -11.72; Al -0.01 -6.68 10.20; Sc 5.77 0.22 -10.77; Sc -5.78 0.22 -10.77; Al 7.19 -1.91 9.75; Al -7.21 -1.91 9.76; Al 4.35 2.84 11.17; Al -4.36 2.84 11.17; Sc -0.01 -2.09 12.19; Al 1.48 0.36 12.48; Al -1.49 0.36 12.48; Al 7.22 -2.15 -10.08; Al -7.23 -2.15 -10.08; Al 1.38 -4.39 -11.72; Al -1.39 -4.39 -11.72; Al 4.35 -4.24 11.17; Al -4.36 -4.24 11.17; Al 4.37 2.61 -11.69; Sc 0.00 -6.81 -10.78; Al -4.38 2.61 -11.69; Al 10.12 0.52 7.74; Al -10.13 0.52 7.74; Al 10.11 0.26 -8.34; Al -10.12 0.26 -8.34; Sc -0.01 4.99 12.19; Al 4.39 0.28 12.42; Al -4.40 0.28 12.42; Sc 2.95 -2.12 -12.69; Sc -2.96 -2.13 -12.69; Sc 8.67 0.47 10.11; Sc -8.68 0.47 10.11; Al 8.65 0.22 -10.81; Al -8.66 0.22 -10.81; Sc 2.95 4.95 -12.69; Sc -2.96 4.95 -12.69; Al 7.18 2.61 -11.69; Al -7.19 2.61 -11.69; Al 5.77 -2.22 -12.68; Al -5.78 -2.22 -12.68; Al 7.16 0.28 12.42; Al -7.17 0.28 12.42; Al 10.07 0.36 12.48; Al -10.08 0.36 12.48"}, "run_times": ["relaxations with the learned potential PET-MAD, which propose the guest's sites, 3 runs (108 to 240 atoms): 104 to 730 s each on 16 vCPUs (AMD EPYC).", "r²SCAN relaxation, 13 runs (108 to 240 atoms): 44 to 461 s each on 8 vCPUs (AMD EPYC, Intel Xeon).", "r²SCAN single point, with a search for lower electronic states, in the DFT code, 2 runs (108 atoms): 188 to 219 s each on 8 vCPUs (AMD EPYC).", "PBEsol stresses of the perfect crystal, for its lattice, in the DFT code (4 atoms): 5 s on 16 vCPUs (AMD EPYC).", "PBEsol single point, with a search for lower electronic states, in the DFT code, 2 runs (108 atoms): 96 to 98 s each on 8 vCPUs (AMD EPYC).", "RPBE stresses of the perfect crystal, for its lattice, in the DFT code (4 atoms): 5 s on 16 vCPUs (AMD EPYC).", "RPBE single point, with a search for lower electronic states, in the DFT code, 2 runs (108 atoms): 78 to 106 s each on 8 vCPUs (AMD EPYC).", "r²SCAN single point, with a search for lower electronic states, in the DFT code (240 atoms): 1,187 s on 16 vCPUs (AMD EPYC).", "r²SCAN single point, with a search for lower electronic states, in the DFT code, 9 runs (240 atoms): 40 to 103 s each on one H200.", "PBEsol single point, with a search for lower electronic states, in the DFT code, 4 runs (240 atoms): 26 to 44 s each on one H200.", "RPBE single point, with a search for lower electronic states, in the DFT code, 4 runs (240 atoms): 28 to 61 s each on one H200.", "r²SCAN relaxation, 7 runs (240 atoms): 18 to 41 s each on one H200."]}